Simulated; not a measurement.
{"formula": "LaEuAl2O6", "space_group": "Imm2", "property": "band gap", "method": {"name": "HSE06, without phonons or spin–orbit coupling", "program": "dft", "known_error": "We have no test on trivalent europium, whose empty 4f level may set the gap, and in our tests on three chalcogenides of divalent europium, whose gaps start from 4f levels, HSE06 was 1 to 1.5 eV narrower than the measured gap."}, "notes": ["The least direct gap is taken within one spin.", "HSE06 with spin–orbit coupling isn't set up here for magnets.", "Spin–orbit coupling, which is left out, splits a partly filled f shell, and may change this gap markedly.", "Coordinates of k are in the reciprocal axes of the conventional cell.", "The remaining notes are on the crystal's structure and ground state.", "r²SCAN can make the volume of a compound of divalent Eu 5% too small. It also binds trivalent Eu too weakly, by about 0.6 eV for each Eu atom beyond its usual error, in our test against measurement.", "r²SCAN can choose the wrong magnetic order in a metal."], "caution": "The crystal's structure or ground state is in some doubt; see the notes after the results.", "values": {"band_gap_eV": 2.26, "gap_type": "indirect", "valence_top_at": "zone-boundary point k = (0.5, 0, 0.5)", "conduction_bottom_at": "zone-boundary point k = (0, 1, 0)", "least_direct_gap_eV": 2.34, "least_direct_gap_at": "zone-boundary point k = (0, 1, 0)", "band_gap_with_spin_orbit_eV": null}, "structure": {"cell": {"a": 5.32, "b": 7.488, "c": 5.354}, "sites": [["La", "2a", 0, 0, 0], ["Eu", "2b", 0, 0.5, 0.0051], ["Al", "4d", 0, 0.2499, 0.4998], ["O", "2a", 0, 0, 0.4517], ["O", "2b", 0, 0.5, 0.5597], ["O", "8e", 0.2457, 0.2783, 0.2453]], "relaxed_in": "r²SCAN", "starting_structure": "a calculated one, made by putting other elements into a structure from the Materials Project or the Crystallography Open Database and relaxing it with the learned potential PET-OMat"}, "ground_state": {"method": "r²SCAN", "program": "dft", "energy_above_hull_meV_per_atom": 15, "band_gap_eV": 0.0, "magnetic_order": "ferromagnetic"}, "notes_on_the_results": {"notes": ["Both edges belong to the majority spin.", "The structure was relaxed as a metal's, since r²SCAN leaves it no gap.", "The remaining notes are on the crystal's structure and ground state.", "Its Eu has a moment of about 6 μB, which marks it as trivalent, or nearly so. The real trivalent ion has no moment in its ground state, since its orbital moment, which is left out here, cancels its spin. r²SCAN also puts its one empty majority-spin 4f level at or just above the Fermi level, which closes any real gap or makes it far too narrow.", "r²SCAN puts europium's filled 4f states too high, which often closes a gap, and then makes its magnetic order unreliable. In that functional the crystal's electrons nearly fill whole bands, so the real one may well be a semiconductor."]}, "run_times": {"this_property": ["HSE06 single point with band energies (10 atoms, 5×5×5 k-mesh, bands at 8 k-points, spin-polarised): 51 s on 16 vCPUs (Intel Xeon)."]}}